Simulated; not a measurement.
{"formula": "Sn3F8", "space_group": "P2_1/c", "property": "Raman spectrum", "method": {"name": "harmonic modes at Γ, from force constants by displacements in r²SCAN+rVV10, and Born charges and Raman tensors by perturbation theory in r²SCAN, with Placzek's formula for a powder's areas at 532 nm and 300 K, off resonance", "program": "The DFT code, with our own scripts for the modes, their symmetries and their areas", "known_error": "In our tests on 40 insulators, half of 110 measured Raman lines were met within 1.4%, and nine in ten within 7%; the line of largest area was the one that is measured strongest in 8 of 10 crystals (whose spectra we took from memory), and no efficiency was set against a measured one."}, "notes": ["Strongest means of largest area. Widths aren't calculated, and a narrow line may stand taller.", "Only a few kinds of bond are examined in naming a mode's motion, so it may also stretch others.", "The values leave out spin–orbit coupling.", "The remaining notes are on the crystal's structure and ground state.", "The gap of a halide in r²SCAN+rVV10 is typically 25 to 35% too narrow, by our tests."], "values": {"lines_allowed_by_symmetry": 30, "strongest_line_cm-1": 568, "strongest_line_percent_of_area": 56, "strongest_line_efficiency_1e-9_per_cm_per_sr": 230, "total_efficiency_1e-9_per_cm_per_sr": 410, "lines": [{"frequency_cm-1": 47, "symmetry": "Ag", "area_percent_of_strongest": null, "kinetic_energy_and_motion": "Sn 85%"}, {"frequency_cm-1": 56, "symmetry": "Bg", "area_percent_of_strongest": 2, "kinetic_energy_and_motion": "Sn 72%, F 28%"}, {"frequency_cm-1": 71, "symmetry": "Bg", "area_percent_of_strongest": "<1", "kinetic_energy_and_motion": "F 88%"}, {"frequency_cm-1": 92, "symmetry": "Ag", "area_percent_of_strongest": 6, "kinetic_energy_and_motion": "F 68%, Sn 32%"}, {"frequency_cm-1": 96, "symmetry": "Bg", "area_percent_of_strongest": 1, "kinetic_energy_and_motion": "Sn 66%, F 34%"}, {"frequency_cm-1": 97, "symmetry": "Ag", "area_percent_of_strongest": 11, "kinetic_energy_and_motion": "Sn 62%, F 38%"}, {"frequency_cm-1": 108, "symmetry": "Ag", "area_percent_of_strongest": 5, "kinetic_energy_and_motion": "F 65%, Sn 35%"}, {"frequency_cm-1": 120, "symmetry": "Bg", "area_percent_of_strongest": 13, "kinetic_energy_and_motion": "Sn 79%, F 21%"}, {"frequency_cm-1": 127, "symmetry": "Bg", "area_percent_of_strongest": 1, "kinetic_energy_and_motion": "F 91%"}, {"frequency_cm-1": 135, "symmetry": "Ag", "area_percent_of_strongest": 4, "kinetic_energy_and_motion": "F 97%"}, {"frequency_cm-1": 146, "symmetry": "Ag", "area_percent_of_strongest": 4, "kinetic_energy_and_motion": "F 83%, Sn 17%"}, {"frequency_cm-1": 160, "symmetry": "Bg", "area_percent_of_strongest": 3, "kinetic_energy_and_motion": "F 88%"}, {"frequency_cm-1": 166, "symmetry": "Ag", "area_percent_of_strongest": 2, "kinetic_energy_and_motion": "F 95%"}, {"frequency_cm-1": 206, "symmetry": "Bg", "area_percent_of_strongest": 2, "kinetic_energy_and_motion": "F 81%, Sn 19%"}, {"frequency_cm-1": 215, "symmetry": "Bg", "area_percent_of_strongest": "<1", "kinetic_energy_and_motion": "F 89%"}, {"frequency_cm-1": 216, "symmetry": "Ag", "area_percent_of_strongest": 5, "kinetic_energy_and_motion": "F 59%, Sn 41%"}, {"frequency_cm-1": 220, "symmetry": "Ag", "area_percent_of_strongest": 2, "kinetic_energy_and_motion": "F 90%"}, {"frequency_cm-1": 252, "symmetry": "Ag", "area_percent_of_strongest": 5, "kinetic_energy_and_motion": "F 97%"}, {"frequency_cm-1": 268, "symmetry": "Bg", "area_percent_of_strongest": "<1", "kinetic_energy_and_motion": "F 99%"}, {"frequency_cm-1": 271, "symmetry": "Bg", "area_percent_of_strongest": "<1", "kinetic_energy_and_motion": "F 93%"}, {"frequency_cm-1": 288, "symmetry": "Bg", "area_percent_of_strongest": "<1", "kinetic_energy_and_motion": "F 97%"}, {"frequency_cm-1": 289, "symmetry": "Ag", "area_percent_of_strongest": 1, "kinetic_energy_and_motion": "F 98%"}, {"frequency_cm-1": 358, "symmetry": "Ag", "area_percent_of_strongest": 2, "kinetic_energy_and_motion": "F 95%; stretches Sn–F"}, {"frequency_cm-1": 424, "symmetry": "Bg", "area_percent_of_strongest": "<1", "kinetic_energy_and_motion": "F 96%; stretches Sn–F"}, {"frequency_cm-1": 425, "symmetry": "Ag", "area_percent_of_strongest": 1, "kinetic_energy_and_motion": "F 100%; stretches Sn–F"}, {"frequency_cm-1": 444, "symmetry": "Bg", "area_percent_of_strongest": 1, "kinetic_energy_and_motion": "F 99%; stretches Sn–F"}, {"frequency_cm-1": 445, "symmetry": "Ag", "area_percent_of_strongest": 1, "kinetic_energy_and_motion": "F 100%; stretches Sn–F"}, {"frequency_cm-1": 501, "symmetry": "Bg", "area_percent_of_strongest": "<1", "kinetic_energy_and_motion": "F 95%; stretches Sn–F"}, {"frequency_cm-1": 564, "symmetry": "Bg", "area_percent_of_strongest": 2, "kinetic_energy_and_motion": "F 99%; stretches Sn–F"}, {"frequency_cm-1": 568, "symmetry": "Ag", "area_percent_of_strongest": 100, "kinetic_energy_and_motion": "F 100%; stretches Sn–F"}], "optical_modes_by_where_symmetry_allows_them": {"Raman": "15Ag + 15Bg", "infrared": "17Au + 16Bu"}, "mean_electronic_permittivity": 2.96}, "structure": {"cell": {"a": 5.044, "b": 5.278, "c": 13.371, "beta": 112.07}, "sites": [["Sn", "2a", 0, 0, 0], ["Sn", "4e", 0.3165, 0.0501, 0.3326], ["F", "4e", 0.086, 0.1115, 0.753], ["F", "4e", 0.1114, 0.1813, 0.4458], ["F", "4e", 0.2696, 0.6917, 0.4551], ["F", "4e", 0.3052, 0.0408, 0.1441]], "relaxed_in": "r²SCAN+rVV10", "starting_structure": "a calculated one from the Materials Project"}, "ground_state": {"method": "r²SCAN+rVV10", "program": "dft", "energy_above_hull_meV_per_atom": 0, "magnetic_order": "none"}, "notes_on_the_results": {"notes": ["Its lines under 50 cm⁻¹ aren't counted among the strongest, in the shares or in the efficiencies. They lie close to the laser's own line, and their areas go nearly as the inverse square of an unsure frequency. As calculated, and in percent of the strongest line above 50 cm⁻¹, the area is 10 at 47 cm⁻¹.", "In the vibration at 568 cm⁻¹, with the largest move of an atom taken as 0.1 Å, the first-order changes of length include −0.08 to +0.10 Å for Sn–F (1.96 to 2.24 Å long, and changing most at 1.96).", "For the three strongest lines above 50 cm⁻¹, the sites with at least 15% of the kinetic energy are: F3 (35%), F4 (34%) and F2 (31%) in the Ag line at 568 cm⁻¹; Sn2 (79%) in the Bg line at 120 cm⁻¹; Sn2 (62%) and F1 (22%) in the Ag line at 97 cm⁻¹. An element's sites are numbered in the structure's order.", "A separate calculation of its harmonic spectrum, by frozen waves, found no imaginary mode at its own wavevectors."]}, "run_times": {"this_property": ["r²SCAN+rVV10 finite-difference Γ-point phonons with their ground state (22 atoms, 32 k-points): 2.3 min on 16 vCPUs (AMD EPYC).", "r²SCAN DFPT permittivity and Born charges with their ground state (22 atoms, 32 k-points, further k-points of its own for the field's response): 28 s on 16 vCPUs (AMD EPYC).", "r²SCAN DFPT Raman tensors and χ⁽²⁾ with their ground state (22 atoms, 18 k-points, 50-point k-mesh for the density and further k-points of its own for the field's response): 2.0 min on 16 vCPUs (AMD EPYC).", "Together these used 76 vCPU-minutes."]}}